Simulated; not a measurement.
{"formula": "Y6GaSe3S2", "space_group": "C2/m", "property": "Bader charges", "method": {"name": "r²SCAN, with Bader's analysis of the density", "program": "our DFT code", "known_error": "In our tests on over 100 crystals, our DFT code's and VASP's mean charges of an element differed by 0.01 e in the median, and by about 0.3 e at most, in perchlorates, where our DFT code's match a calculation with all the electrons."}, "notes": ["A Bader charge is not an oxidation state: in a salt it's usually smaller, and in an alloy it also counts how the atoms share the space.", "Our own script averages the atoms' charges, and gives any maximum of the density on a bond between two like atoms of a non-metal or metalloid to those atoms.", "Electrons between the atoms, as in an electride, count as an atom's unless the density has a maximum there."], "structure": {"cell": {"a": 6.973, "b": 12.08, "c": 7.075, "beta": 109.16}, "sites": [["Y", "4i", 0.2539, 0, 0.7667], ["Y", "8j", 0.2436, 0.1658, 0.2335], ["Ga", "2a", 0, 0, 0], ["Se", "2d", 0, 0.5, 0.5], ["Se", "4h", 0, 0.1678, 0.5], ["S", "4g", 0, 0.3335, 0]], "relaxed_in": "r²SCAN", "starting_structure": "a calculated one from the Alexandria database"}, "values": {"mean_charges_e": {"Y": 1.72, "Ga": -2.28, "Se": -1.56, "S": -1.68}, "mean_basin_volumes_Å3": {"Y": 16.0, "Ga": 33.2, "Se": 32.0, "S": 28.1}}, "ground_state": {"method": "r²SCAN", "program": "our DFT code", "energy_above_hull_meV_per_atom": 1, "magnetic_order": "none"}, "run_times": {"this_property": ["Our DFT code, r²SCAN single point with Bader charges (12 atoms, 288 k-points): 19 s on 16 vCPUs (AMD EPYC)."]}}